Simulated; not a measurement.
{"formula": "LaFeNiSi2", "space_group": "I-4m2", "property": "electric field gradients and quadrupole couplings", "method": {"name": "r²SCAN", "program": "our DFT code", "known_error": "In our tests on 74 crystals, none a known magnet or with a U, 83 quadrupole couplings lay typically 10% from the measured ones, but small ones can be far off, and in four salts with nearly degenerate d orbitals Fe's Mössbauer splittings were mostly 1.6 to 3 times too large."}, "notes": ["The gradients are for atoms at rest. Vzz is the tensor's principal value of largest size. A coupling is the size of eQVzz/h, for the isotope's tabulated quadrupole moment Q (Stone, IAEA, INDC(NDS)-0833, 2021).", "The gradient at Ni is less sure than the known error says. In our repeats of gradients over 0.3 × 10²¹ V/m² that passed our other checks, our DFT code's and VASP's sizes differed by over a quarter at 17 of 48 sites of Ni and 12 of 44 of Ir, against 4% of all others.", "The gradients are those of the magnetic state, whose order, uneven filling of the orbitals or slight distortion can give a site a gradient or an asymmetry that the structure's symmetry forbids. Where it makes a site's atoms differ, the largest is given. An NQR line leaves out the hyperfine field of that order, which would split it.", "The remaining notes are on the crystal's structure and ground state.", "r²SCAN puts the magnetic metals Cr, Fe and Co too low in energy beside many of their compounds, so one that has been made can seem unstable, most of all where that element is among its competing phases.", "r²SCAN can give a metal moments that are too large, or that the real one lacks, and can choose the wrong order."], "caution": "Some of these results are doubtful; see the notes after them.", "values": {"sites": {"La": {"Vzz_1e21_V_per_m2": -5.21, "asymmetry": 0.18, "Vzz_axis": "along c", "isotope": "139La", "quadrupole_coupling_size_MHz": 26.0, "highest_NQR_line_MHz": 5.55}, "Fe": {"Vzz_1e21_V_per_m2": 1.2, "asymmetry": 0.12}, "Ni": {"Vzz_1e21_V_per_m2": -0.13, "asymmetry": 0.58, "isotope": "61Ni", "quadrupole_coupling_size_MHz": 0.504, "highest_NQR_line_MHz": 0.266}, "Si": {"Vzz_1e21_V_per_m2": 3.54, "asymmetry": 0.51}}}, "structure": {"cell": {"a": 4.114, "c": 9.845}, "sites": [["La", "2a", 0, 0, 0], ["Fe", "2c", 0, 0.5, 0.25], ["Ni", "2d", 0, 0.5, 0.75], ["Si", "4e", 0, 0, 0.3641]], "relaxed_in": "r²SCAN", "starting_structure": "a calculated one from the Alexandria database"}, "ground_state": {"method": "r²SCAN", "program": "our DFT code", "energy_above_hull_meV_per_atom": 34, "magnetic_order": "antiferromagnetic"}, "notes_on_the_results": {"notes": ["At Fe, Ni and Si, a coarser mesh of k-points may change the gradient by up to a quarter, or by 0.04 × 10²¹ V/m² where it is small."]}, "run_times": {"this_property": ["Our DFT code, r²SCAN single point with electric field gradients, 2 runs (10 atoms, spin-polarised): 87 s (11×11×11 k-mesh) and 2.2 min (2,352 k-points) on 16 vCPUs (AMD EPYC)."]}}